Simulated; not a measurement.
{"formula": "WSe2", "space_group": "P6_3/mmc", "property": "relaxed structure and ground state", "method": {"name": "PBE", "program": "VASP 6.6.1", "in_general": "The crystal is relaxed with density functional theory in VASP, a plane-wave PAW code, using PBE, a GGA functional, with spin. DFT starts from a learned potential's guess (PET-MAD or PET-OMat) where that lies near the starting structure, and from the starting structure too where the guess goes far. A few collinear magnetic orders are tried wherever a moment survives, and the relaxation keeps the starting symmetry unless such an order lowers it. All this is at 0 K, for perfectly ordered crystals, without zero-point energy, spin–orbit coupling, a Hubbard U or long-range dispersion forces. VASP gives the energies, forces and stresses, and our own optimiser moves the atoms and the cell, with the stress corrected for the finite cutoff."}, "caution": "Some of these results are doubtful; see the notes after them.", "structure": {"cell": {"a": 3.321, "c": 15.304}, "sites": [["W", "2c", "1/3", "2/3", 0.25], ["Se", "4f", "1/3", "2/3", 0.6403]], "relaxed_in": "PBE", "starting_structure": "a measured one from the Crystallography Open Database", "before_relaxation": {"space_group": "P6_3/mmc", "cell": {"a": 3.282, "c": 12.96}, "sites": [["W", "2c", "1/3", "2/3", 0.25], ["Se", "4f", "1/3", "2/3", 0.6211]]}}, "values": {"volume_Å3_per_atom": 24.36, "density_g_per_cm3": 7.76, "formation_energy_eV_per_atom": -0.555, "band_gap_eV": 1.47, "least_direct_gap_eV": 1.53, "magnetic_order": "none"}, "measured": ["Measured at an unlisted temperature: a = 3.282 Å and c = 12.960 Å (Schutte et al., Journal of Solid State Chemistry, 1987; COD 9012193). The relaxed volume is 20.9% larger. In the measured cell, the relaxed fractional coordinates put every atom within 0.25 Å of its measured place."], "notes_on_the_results": {"notes": ["Relaxed WSe₂: space group P6_3/mmc, 6 atoms in the primitive cell, 24.36 Å³ per atom, 7.76 g/cm³", "Neighbours: W has 6 Se at 2.55 Å and 6 W at 3.32 Å [WSe₆ trigonal prism]. Se has 3 W at 2.55 Å.", "The strongest bonds, judged by their lengths, form layers, and the shortest contact between those is Se–Se at 4.70 Å.", "Formation energy: −0.555 eV per atom, from bcc W (space group Im-3m) and trigonal Se (space group P3_121).", "Magnetism: no moments survive from a start with parallel spins.", "Band gap (PBE): 1.47 eV, indirect, from K to a point near k = (0.17, 0.17, 0). The least direct gap is 1.53 eV, at K. Here k is in the reciprocal axes of the conventional cell."], "on_the_method": {"caveats": ["Its layers, chains or molecules are all but unbound in this functional, so its volume probably depends on where the relaxation stopped."]}}, "run_times": {"this_calculation": ["VASP, PBE single point (6 atoms, 72 k-points, spin-polarised, light settings): 23 s on 16 vCPUs (AMD EPYC).", "The learned potential PET-OMat, finite-difference Hessian to precondition DFT's relaxation, 3 runs (6 atoms): 8 to 10 s each on 4 vCPUs (AMD EPYC), summing to 27 s.", "VASP, PBE relaxation, 3 runs (6 atoms): from 39 s (72 k-points, 3 steps) to 67 s (72 k-points, 7 steps) on 16 vCPUs (AMD EPYC), summing to 2.4 min.", "VASP, PBE single point with band energies (6 atoms, 98 k-points, bands at 93 k-points): 28 s on 16 vCPUs (AMD EPYC).", "Together these used 54 vCPU-minutes."]}}